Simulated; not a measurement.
{"formula": "Ba3Tb2O5Cl2", "space_group": "I4/mmm", "property": "pair of antisites", "of": {"defect": "Ba and Tb on each other's sites", "charge": 0}, "method": {"name": "r²SCAN supercell, relaxed in a fixed cell", "program": "our DFT code", "known_error": "It wasn't checked against measurement; in our tests larger cells changed it by up to 0.52 eV, and may change it by more where the two atoms aren't neighbours or leave their sites."}, "notes": ["Only the neutral defect was calculated, though in a crystal with a gap a charged one may cost less.", "An element's sites are numbered in the order in which the structure lists them.", "The remaining notes are on the crystal's structure and ground state.", "Tb is calculated as trivalent, with its 4f electrons held in the core, so their moment and levels are left out. Its PAW file is pslibrary's, regenerated with an added f projector that was set by agreement with VASP.", "Tb's filled 4f level can really lie above the anions' bands, and narrow the gap greatly.", "The gap in r²SCAN is usually too narrow, unless a real 4f level lies inside it."], "structure": {"cell": {"a": 4.444, "c": 24.975}, "sites": [["Ba", "2a", 0, 0, 0], ["Ba", "4e", 0, 0, 0.162], ["Tb", "4e", 0, 0, 0.4141], ["O", "2b", 0, 0, 0.5], ["O", "8g", 0, 0.5, 0.0975], ["Cl", "4e", 0, 0, 0.2944]], "relaxed_in": "r²SCAN", "starting_structure": "a calculated one from the Open Quantum Materials Database"}, "values": {"energy_to_exchange_two_nearby_atoms_eV": null}, "ground_state": {"method": "r²SCAN", "program": "our DFT code", "energy_above_hull_meV_per_atom": 6, "magnetic_order_without_4f_moments": "none"}, "notes_on_the_results": {"notes": ["Its energy isn't settled. Of the 69 atoms over 5.1 Å away, it moves 4 by more than the 0.5 Å that is allowed. The largest such move is O's 0.63 Å, so the supercell may be too small for it, or the crystal unstable. The crystal itself has a lower form, into which the defect lets it relax. With both atoms back on their own sites, the supercell of 108 atoms relaxes to 2 meV per atom under the crystal, or 0.27 eV in all. There O has moved furthest, by 0.56 Å, and to within 0.1 Å the space group is Fmm2. In a supercell of 108 atoms that repeats every 13.3 Å, the calculation gave 2.70 eV for the exchange of Ba2–Tb (3.67 Å). The swap is set against the supercell relaxed without it, which lies 0.27 eV under the undistorted crystal. A lone swap's energy in this crystal may be very different, so nothing here counts as a value. A learned potential (PET-OMat) finds the crystal itself ready to distort, as DFT does, so DFT started from the undistorted crystal. Other minima weren't looked for, and one may be lower."]}, "run_times": {"this_property": ["The learned potential PET-OMat, relaxations of a supercell with an antisite pair (108 atoms, 2 defect positions): 1.8 min on 16 vCPUs (AMD EPYC).", "Our DFT code, r²SCAN relaxation in a fixed cell, 3 runs (108 atoms, 4 k-points): from 48 s (13 steps) to 82 s (9 steps) on 16 vCPUs, summing to 3.5 min.", "Our DFT code, r²SCAN single point, 6 runs (108 atoms): from 45 s to 3.3 min (both of those: 2×2×2 k-mesh) on 16 vCPUs (Intel Xeon), summing to 8.6 min.", "Our DFT code, r²SCAN single point, 2 runs (12 atoms): 7 s (36 k-points) and 9 s (72 k-points) on 4 vCPUs (Intel Xeon).", "Together these used 3.7 vCPU-hours.", "Its runs, timed or not, include those on the perfect crystal."]}}